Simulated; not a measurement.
{"formula": "Zr6GaC4", "space_group": "Cmcm", "property": "magnetic ground state among collinear orders", "method": {"name": "r²SCAN", "program": "dft", "known_error": "On metals with no moment on V to Ni or in an f shell in our tests, it told rightly whether a magnet has a net moment or is an antiferromagnet in 4 of 7, gave moments to 7 of 18 that have no magnetic order, and made weak magnets' moments several times too large. Its competing phases and elements may have used one too. Put on one zero, their energies agreed within 0.13 meV per atom in nine of ten, but about one magnetic run in fifty ended in another state."}, "notes": ["The moments are spins alone, and a site's is that within a sphere whose radius is about 0.4 of its atom's shortest bond.", "A label such as Zr2 counts that element's sites, in the structure's order.", "No start had opposed spins.", "The polarisation is averaged over about 0.1 eV."], "caution": "Some of these results are doubtful; see the notes after them.", "values": {"magnetic_order": "ferromagnetic", "kind_of_order_is_decided_in_this_method": false, "net_moment_μB_per_formula_unit": 0.3, "magnetisation_T": 0.021, "site_moments_μB": {"Zr2": 0.05}, "spin_polarisation_at_fermi_level_percent": 0, "list_of_orders": [{"order": "parallel spins", "energy_meV_per_magnetic_atom": 0}, {"order": "no moments", "energy_meV_per_magnetic_atom": 5.1}]}, "structure": {"cell": {"a": 3.387, "b": 11.233, "c": 17.623}, "sites": [["Zr", "4a", 0, 0, 0], ["Zr", "4c", 0, 0.149, 0.25], ["Zr", "8f", 0, 0.2747, 0.578], ["Zr", "8f", 0, 0.4622, 0.1499], ["Ga", "4c", 0, 0.8391, 0.25], ["C", "8f", 0, 0.0892, 0.1226], ["C", "8f", 0, 0.3613, 0.0401]], "relaxed_in": "r²SCAN", "starting_structure": "a calculated one from the Alexandria database"}, "ground_state": {"method": "r²SCAN", "program": "dft", "energy_above_hull_meV_per_atom": 0}, "notes_on_the_results": {"notes": ["By their coarse meshes of k-points, the list's energies can be several meV off.", "The magnetic order is undecided, since no order with opposed spins was tried. The values are for parallel spins. DFT often gives a metal weak moments that the real one lacks, so this one's may not be real.", "This is the lowest state found from two collinear starts. The list's distances and energies, per magnetic atom, are from rougher runs with fewer k-points, on the structure relaxed from parallel spins. With the two compared states relaxed and with the full k-points, the best other state lies 3.0 meV per magnetic atom higher. Most of the moment lies outside the spheres of the atoms that count as magnetic, so these energies aren't couplings between those atoms' spins. The atoms that count as magnetic here are 1/6 of the Zr."]}}